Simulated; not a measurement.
{"formula": "ScMgCu2Ga2", "space_group": "P-3m1", "property": "Bader charges", "method": {"name": "r²SCAN, with Bader's analysis of the density", "program": "our DFT code", "known_error": "In our tests on over 100 crystals, our DFT code's and VASP's mean charges of an element differed by 0.01 e in the median, and by about 0.3 e at most, in perchlorates, where our DFT code's match a calculation with all the electrons."}, "notes": ["A Bader charge is not an oxidation state: in a salt it's usually smaller, and in an alloy it also counts how the atoms share the space.", "Our own script averages the atoms' charges, and gives any maximum of the density on a bond between two like atoms of a non-metal or metalloid to those atoms.", "Electrons between the atoms, as in an electride, count as an atom's unless the density has a maximum there."], "structure": {"cell": {"a": 4.25, "c": 6.131}, "sites": [["Sc", "1a", 0, 0, 0], ["Mg", "1b", 0, 0, 0.5], ["Cu", "2d", "1/3", "2/3", 0.2427], ["Ga", "2d", "1/3", "2/3", 0.7598]], "relaxed_in": "r²SCAN", "starting_structure": "a calculated one from the Alexandria database"}, "values": {"mean_charges_e": {"Sc": 1.51, "Mg": 1.58, "Cu": -0.83, "Ga": -0.71}, "mean_basin_volumes_Å3": {"Sc": 11.1, "Mg": 6.1, "Cu": 18.6, "Ga": 20.8}}, "ground_state": {"method": "r²SCAN", "program": "our DFT code", "energy_above_hull_meV_per_atom": 51, "magnetic_order": "none"}, "run_times": {"this_property": ["Our DFT code, r²SCAN single point with Bader charges (6 atoms, 1,176 k-points): 17 s on 4 vCPUs (AMD EPYC)."]}}